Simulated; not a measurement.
{"formula": "Ho2SiI2", "space_group": "R-3m", "property": "band gap", "method": {"name": "HSE06, without phonons or spin–orbit coupling", "program": "our DFT code", "known_error": "We have no test on a narrow gap among heavy atoms with 4f electrons in the core, and in our tests on 56 compounds of Tl, Pb or Bi, HSE06 without spin–orbit coupling missed the measured gap by 0.5 eV on average, and was usually too wide."}, "notes": ["Real 4f levels can lie within the gap, and absorb light below it.", "Coordinates of k are in the reciprocal axes of the conventional cell.", "The remaining notes are on the crystal's structure and ground state.", "Ho is calculated as trivalent, with its 4f electrons held in the core, so their moment and levels are left out. Its PAW file is pslibrary's, regenerated with an added f projector that was set by agreement with VASP.", "The ground state's values with spin–orbit coupling are our DFT code's without it, plus the changes that VASP finds in r²SCAN, since our DFT code can't add it with our PAW files that hold 4f electrons in the core."], "caution": "Some of these results are doubtful; see the notes after them.", "values": {"band_gap_eV": 0.37, "gap_type": "indirect", "valence_top_at": "Γ", "conduction_bottom_at": "zone-boundary point k = (0.5, 0, 0.5)", "least_direct_gap_eV": 0.83, "least_direct_gap_at": "zone-boundary point k = (0.5, 0, 0.5)", "band_gap_with_spin_orbit_eV": null}, "structure": {"cell": {"a": 4.169, "c": 31.494}, "sites": [["Ho", "6c", 0, 0, 0.3821], ["Si", "3a", 0, 0, 0], ["I", "6c", 0, 0, 0.2213]], "relaxed_in": "r²SCAN+rVV10", "starting_structure": "a calculated one from the Alexandria database"}, "ground_state": {"method": "r²SCAN+rVV10", "program": "our DFT code", "energy_above_hull_meV_per_atom": 0, "band_gap_eV": 0.18, "band_gap_with_spin_orbit_eV": 0.09, "magnetic_order_without_4f_moments": "none"}, "notes_on_the_results": {"notes": ["The gap with spin–orbit coupling isn't calculated, since our PAW files with 4f electrons in the core are only scalar-relativistic. The change that VASP finds in the ground state's gap can't stand in for it, since that gap is closed or may be inverted.", "Spin–orbit coupling, which is left out, may narrow this gap, or close or invert one so narrow."]}, "run_times": {"this_property": ["Our DFT code, HSE06 single point with band energies, 2 runs (5 atoms, 100 k-points): 44 s (bands at 2 k-points) and 95 s (bands at 6 k-points) on 16 vCPUs (AMD EPYC)."]}}